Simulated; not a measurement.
{"formula": "NiZn8Ga2", "space_group": "C2/m", "property": "plasma frequency and Fermi velocity", "method": {"name": "r²SCAN", "program": "The DFT code and BoltzTraP2 26.3.1", "known_error": "In our tests on 28 metals, its plasma frequencies missed the measured ones by 13% in the median and were mostly too high, most of all in the magnets Fe and FeSn, at 1.7 and 2.6 times the measured."}, "notes": ["BoltzTraP2 interpolated the bands from 2646 irreducible k-points. The sums over the Fermi surface are at 300 K, without spin–orbit coupling. The plasma frequency is Drude's, unscreened. All electrons are taken to have one mean free path λ, which isn't calculated. Correlations that make electrons heavier are left out."], "caution": "The crystal's structure or ground state is in some doubt; see the notes after the results.", "structure": {"cell": {"a": 16.997, "b": 4.2, "c": 4.794, "beta": 104.89}, "sites": [["Ni", "2a", 0, 0, 0], ["Zn", "4i", 0.0772, 0, 0.6183], ["Zn", "4i", 0.1457, 0, 0.1724], ["Zn", "4i", 0.2493, 0, 0.8438], ["Zn", "4i", 0.4794, 0, 0.7369], ["Ga", "4i", 0.3251, 0, 0.4362]], "relaxed_in": "r²SCAN", "starting_structure": "a calculated one from the Alexandria database"}, "values": {"plasma_frequency_eV": 5.88, "rms_fermi_velocity_1e5_m_per_s": 9.38, "resistivity_times_mean_free_path_1e-16_ohm_m2": 14.2, "lowest_plasma_frequency_eV": 4.64, "highest_plasma_frequency_eV": 7.29, "resistivity_times_mean_free_path_along_best_axis_1e-16_ohm_m2": 9.83, "resistivity_times_mean_free_path_along_worst_axis_1e-16_ohm_m2": 21.1}, "ground_state": {"method": "r²SCAN", "program": "dft", "energy_above_hull_meV_per_atom": 92, "magnetic_order": "none"}, "notes_on_the_results": {"notes": ["The plasma frequency is 7.29 eV along b, 5.41 at 36° from [101] and 4.64 at 23° from [10−1], with a root mean square of 5.88. On their own k-mesh, these sums have 0.23 states per eV and atom at the Fermi level.", "The resistivity times λ is 9.83 × 10⁻¹⁶ Ω m² along b, 16.1 at 36° from the normal to the ab plane and 21.1 at 22° from [10−1], with a harmonic mean of 14.2.", "The remaining notes are on the crystal's structure and ground state.", "Started from a learned potential's guess instead, DFT relaxes the crystal into another form, with space group C2/m and 14.76 Å³ per atom, which is 16 meV per atom lower, and which the energy above the hull doesn't count."]}, "run_times": {"this_property": ["r²SCAN single point with band energies, 8 runs (11 atoms, 280 k-points): from 10 s (bands at 352 k-points) to 77 s (bands at 1,323 k-points) on 16 vCPUs, summing to 3.9 min.", "BoltzTraP2, band interpolation and Boltzmann transport, 4 runs (11 atoms, 6 bands): from 11 s (137 irreducible k-points) to 52 s (2,646 irreducible k-points) on 4 vCPUs (AMD EPYC), summing to 92 s.", "Together these used 68 vCPU-minutes."]}}